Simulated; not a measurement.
{"formula": "Zr2Rh3Si", "space_group": "R-3m", "property": "orbital make-up of the electronic states", "method": {"name": "r²SCAN, with Löwdin's projections of the states", "program": "our DFT code", "known_error": "In our tests on 61 crystals, our DFT code and VASP agreed within 0.05 eV on a centre and 1 point on a share nine times in ten, but another choice of orbitals often changes a share by 10 to 60% of itself, and typically moves a centre by 0.1 eV, or by 0.3 for an early metal's d and 0.7 for a metal's p."}, "notes": ["Our DFT code projects the states on free atoms' orbitals, made orthogonal by Löwdin's method, and our own script averages over energy, so counts and shares are approximate.", "A shell's centre is the mean energy of the middle 80% of its filled states, over all its element's atoms, and its marks are the means around their 10% and 90% points. Its count includes its share of the bonds, so a formally empty shell has one too.", "Energies are from the Fermi level, and states are counted down to −12 eV, or −17 for Zr 4d and Si 3p. A shell may have gaps between its marks, so its centre is a mean and needn't be a level. Weight in a distant band can pull a mark far out, and the centre too.", "Densities of states are of both spins, and are converged to about 5%, except beside narrow peaks and in dips. Those at the Fermi level are averaged over about 0.1 eV, so beside a steep edge they take in its tail.", "The rest of the states lies in shells that aren't named, such as most elements' outer s, or in no orbital, as between the atoms. Most metals' empty p shells aren't projected on, so their neighbours' counts and shares take in part of that weight."], "structure": {"cell": {"a": 5.322, "c": 11.651}, "sites": [["Zr", "6c", 0, 0, 0.3732], ["Rh", "9d", 0.5, 0, 0.5], ["Si", "3a", 0, 0, 0]], "relaxed_in": "r²SCAN", "starting_structure": "a calculated one from the Alexandria database"}, "values": {"filled_shells": {"Zr 4d": {"electrons_per_atom": 2.9, "centre_eV": -2.66, "lower_mark_eV": -5.3, "upper_mark_eV": -0.4}, "Rh 4d": {"electrons_per_atom": 8.3, "centre_eV": -3.24, "lower_mark_eV": -5.3, "upper_mark_eV": -1.3}, "Si 3p": {"electrons_per_atom": 2.9, "centre_eV": -4.23, "lower_mark_eV": -6.1, "upper_mark_eV": -1.0}}, "states_at_the_fermi_level_per_eV_per_atom": 0.52, "mean_states_per_eV_per_atom_in_ranges_from_the_fermi_level": {"−1.5 to 0 eV": 0.7, "−0.3 to 0 eV": 0.42, "0 to 0.3 eV": 0.68, "0 to 1.5 eV": 0.85}, "shares_at_the_fermi_level_percent": {"Zr 4d": 48, "Rh 4d": 28, "Si 3p": 6, "the rest": 18}, "states_at_the_fermi_level_per_eV_per_atom_of_its_element": {"Zr 4d": 0.75, "Rh 4d": 0.29, "Si 3p": 0.19}}, "ground_state": {"method": "r²SCAN", "program": "our DFT code", "energy_above_hull_meV_per_atom": 80, "magnetic_order": "none"}, "notes_on_the_results": {"notes": ["Within 1.5 eV of the Fermi level the density of states, per eV and atom and averaged over about 0.1 eV, is highest (1.33) at the lower end of that range. Within 1.5 eV of the Fermi level it is lowest (0.40) at −0.20 eV."]}, "run_times": {"this_property": ["Our DFT code, r²SCAN single point with density of states (6 atoms, 8×8×8 k-mesh, 15×15×15 k-mesh for the density of states): 39 s on 4 vCPUs (AMD EPYC)."]}}